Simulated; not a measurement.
{"property": "XPS core-level shifts at a defect", "host": "Hf₀.₅Zr₀.₅O₂ in hafnia's polar orthorhombic form, with Hf and Zr in alternate (001) planes", "formula": "HfZrO4", "space_group": "Pc", "defect": "Mg on a site of Hf next to Ta on a site of Hf", "symbol": "Mg_Hf–Ta_Hf(-1)", "charge": -1, "series": ["Core-level shifts of Mg in Hf₀.₅Zr₀.₅O₂ in hafnia's polar orthorhombic form, with Hf and Zr in alternate (001) planes", "Core-level shifts of Ta in Hf₀.₅Zr₀.₅O₂ in hafnia's polar orthorhombic form, with Hf and Zr in alternate (001) planes", "Core-level shifts of the host's atoms around a guest on a site of Hf next to Ta on a site of Hf in Hf₀.₅Zr₀.₅O₂ in hafnia's polar orthorhombic form, with Hf and Zr in alternate (001) planes"], "method": "Every value is calculated by DFT, and not measured, in the plane-wave PAW program VASP 6.6.1. The cell has 144 sites, on a lattice from r²SCAN in our DFT code, with one mean-value k-point, a cutoff of 410 eV and the PAW files Hf_sv_GW, Mg_GW, O, Ta_pv and Zr_sv. The start is the lowest state of this charge in an earlier search of many sites, shapes and spins, in r²SCAN and HSE06. Its relaxation is in the meta-GGA r²SCAN, as a closed shell. That state's bonds, charges and core levels are used to choose at most three atoms, within 5.5 Å of the defect. On that structure, r²SCAN, the screened hybrid HSE06 and the GGA PBEsol give each one's binding energy as the difference of two total energies (ΔSCF), without and with a whole core hole. Its electron leaves the cell, the valence electrons relax, and the atoms and the other core electrons are held. The hole has no spin, and there is no spin–orbit coupling. Such an energy holds a constant of the PAW file, so only its shift is given, from a reference in the same supercell. Our own code aligns each cell with the perfect one by its far atoms' core levels, and takes out the potential of a charged defect's images, as Kumagai and Oba's point charges (Phys. Rev. B 89, 195205) in the crystal's calculated static permittivity. Bader charges are from critic2, with the smooth valence density summed in the whole density's basins, so they can differ from all-electron ones. The warm-ups start from neutral atoms' density, which in a charged cell draws a harmless warning from VASP's mixer (BRMIX).", "definitions": "A positive shift is to a higher binding energy. It's that between two peaks of one sample, with one Fermi level, in the limit of few defects. A defect that moves the Fermi level also moves all the peaks together, which isn't counted. A charged defect's own potential is counted, with no screening by free carriers or by a nearby defect of the other sign. The initial-state part is from the Kohn–Sham core level in the ground state, and the screening part is the rest, which is negative where the electrons screen the hole better than at the reference. The final state is the one that an SCF with a closed shell reached, and there are no satellites, widths or intensities. Few atoms lie beside a dilute defect, so a shift doesn't show that its peak could be seen. A small v is a vacancy.", "lab_check": "This method missed its lab check, whose mark was a mean miss of 25%. On 36 shifts of a host's atom with one or two known bonds changed, r²SCAN's mean miss was 0.63 eV, or 56% of the measured shifts' mean size (59% in HSE06 and 52% in PBEsol). Of the 34 that were measured at 0.3 eV or more, it gave 33 the right sign and 1 almost no shift, but it gave the smaller shift of Si–H in silicon the wrong sign. All are lines of O, C, Si, Ge or As, so no metal's line was checked, and none was measured at a lone defect in a bulk crystal. They are of the same bond at a surface, at an interface or in a film, where its strain, screening and charge differ. Our shift was too large in 13 of the 14 where our defect was charged (mostly O–H), and too small in 15 of the 22 where it was neutral. On 6 shifts between two forms of a guest, mostly in heavily doped or implanted samples, r²SCAN's mean miss was 2.55 eV (89%), with every sign right. Most of that miss is from two shifts in SiO₂ between forms of opposite charge, which it made about 2.5 times too large.", "known_error": "In our tests in r²SCAN, a cell about twice as large moved 35 shifts at 16 charged defects by a mean 0.02 eV (1.5% of their mean size) and at most 0.08, and 12 shifts at 6 neutral ones by a mean 0.04 eV (6%) and at most 0.15, at a deep defect in silicon. A cutoff of 600 eV with harder PAW files for the light elements moved 20 shifts by a mean 0.01 eV (0.7%). Like atoms' core levels in the perfect cells differ by up to 0.04 eV, and mostly by under 0.01, so a shift of under 0.1 eV means little. Searching 61 defects again, with three times the random moves, found a lower state at 7 of their 183 stable charges (4%).", "notes": ["In our test on one pair of gas molecules, the frozen core of this PAW file for Mg made the Mg 2p shift 13% larger than all-electron ΔSCF's in PySCF.", "In our test on one pair of gas molecules, the frozen core of this PAW file for Ta made the Ta 4f shift 16% larger than all-electron ΔSCF's in PySCF."], "lines": [{"line": "Mg 2p", "atom": "Mg1", "which": "the defect's own Mg", "neighbours_in_r²SCAN": "7 O at 2.05 to 2.49 Å", "Bader_charge_in_r²SCAN_e": 1.71, "against": "the line of Mg_Hf(-2) in the same crystal", "shift_eV": {"r²SCAN": 0.22, "HSE06": 0.23, "PBEsol": 0.22}, "agreement_between_methods": "The three methods agree on the sign. They span 0.01 eV, or 4% of their mean size.", "parts_in_r²SCAN_eV": {"initial_state": 0.21, "screening": 0.01}, "alignment_and_images_included_in_r²SCAN_eV": 0.1, "reference_sites_in_r²SCAN": [{"neighbours": "7 O at 2.06 to 2.52 Å", "Bader_charge_e": 1.71}]}, {"line": "Ta 4f", "atom": "Ta2", "which": "the defect's own Ta", "neighbours_in_r²SCAN": "7 O at 1.87 to 2.25 Å", "Bader_charge_in_r²SCAN_e": 2.91, "against": "the line of Ta_Hf(+1) in the same crystal", "shift_eV": {"r²SCAN": -0.41, "HSE06": -0.43, "PBEsol": -0.39}, "agreement_between_methods": "The three methods agree on the sign. They span 0.04 eV, or 10% of their mean size.", "parts_in_r²SCAN_eV": {"initial_state": -0.44, "screening": 0.03}, "alignment_and_images_included_in_r²SCAN_eV": -0.36, "reference_sites_in_r²SCAN": [{"neighbours": "7 O at 1.93 to 2.21 Å", "Bader_charge_e": 2.94}]}, {"line": "O 1s", "atom": "O3", "which": "the O whose bonds the defect changes most, or one of several such, which is on or near a site of its own, 1.9 Å from the nearest part of the defect", "neighbours_in_r²SCAN": "1 Ta at 1.87 Å, 1 Zr at 2.22 Å and 1 Mg at 2.28 Å", "Bader_charge_in_r²SCAN_e": -1.24, "against": "the line of O on the same kind of site in the perfect crystal", "shift_eV": {"r²SCAN": 0.11, "HSE06": 0.09, "PBEsol": 0.09}, "shift_from_the_mean_line_of_all_its_sites_eV": {"r²SCAN": -0.11, "HSE06": -0.15, "PBEsol": -0.14}, "agreement_between_methods": "The three methods don't settle the sign, as at least one is within 0.1 eV of zero. They span 0.02 eV.", "parts_in_r²SCAN_eV": {"initial_state": 0.26, "screening": -0.15}, "alignment_and_images_included_in_r²SCAN_eV": -0.28, "reference_sites_in_r²SCAN": [{"share": 0.25, "neighbours": "2 Hf at 2.12 to 2.24 Å and 2 Zr at 2.15 to 2.26 Å", "Bader_charge_e": -1.34, "shift_from_the_mean_eV": 0.21}, {"share": 0.25, "neighbours": "2 Hf at 2.13 to 2.25 Å and 2 Zr at 2.13 to 2.26 Å", "Bader_charge_e": -1.34, "shift_from_the_mean_eV": 0.23}, {"is_this_atom's": true, "share": 0.25, "neighbours": "2 Hf at 2.04 to 2.13 Å and 1 Zr at 2.17 Å", "Bader_charge_e": -1.32, "shift_from_the_mean_eV": -0.22}, {"share": 0.25, "neighbours": "2 Zr at 2.04 to 2.16 Å and 1 Hf at 2.13 Å", "Bader_charge_e": -1.32, "shift_from_the_mean_eV": -0.22}]}], "structure_in_r²SCAN": {"shape": "One Mg lies on a 7-fold site of Hf, with 7 O at 2.05 to 2.49 Å. One Ta lies on a 7-fold site of Hf, with 7 O at 1.87 to 2.25 Å. Those two atoms are 3.72 Å apart.", "largest_force_eV_per_Å": 0.03, "triplet_above_the_closed_shell_at_this_structure_and_k_point_eV": 4.44, "nearest_and_most_shifted_atoms": {"columns": "atom, x, y and z (Å from the defect's middle), Bader charge (e), and initial-state shift (eV; Hf 4f, Mg 2p, O 1s, Ta 4f and Zr 3d) from its own site in the perfect crystal, or for one of the defect's own atoms from its reference", "rows": ["Mg1 -1.316 1.316 0.066 +1.71 +0.21", "Ta2 1.316 -1.316 -0.066 +2.91 -0.44", "O3 0.482 0.201 -0.779 -1.24 +0.26", "O4 1.813 -0.363 1.659 -1.29 +0.18", "O5 2.300 -2.634 -1.279 -1.31 +0.27", "O6 0.007 -2.292 1.171 -1.31 +0.19", "O7 -2.239 -0.305 -0.790 -1.35 -0.58", "O8 3.052 -0.365 -0.708 -1.30 +0.14", "O9 -2.738 2.348 1.208 -1.36 -0.57", "O10 -0.781 0.367 1.869 -1.34 -0.52", "O11 -0.251 -2.318 -1.286 -1.33 -0.03", "O12 -0.221 2.695 -1.311 -1.37 -0.54", "O13 -0.053 2.752 1.254 -1.34 -0.47", "O14 2.582 -2.691 1.195 -1.33 -0.03", "O15 -2.992 2.456 -1.377 -1.32 -0.54", "O16 -3.450 -0.351 1.794 -1.32 -0.15", "Hf17 -3.942 3.691 -0.045 +2.65 -0.32", "Zr18 -1.647 -1.291 2.512 +2.65 -0.32"]}, "references": {"Mg_Hf(-2)": "One Mg lies on a 7-fold site of Hf, with 7 O at 2.06 to 2.52 Å.", "Ta_Hf(+1)": "One Ta lies on a 7-fold site of Hf, with 7 O at 1.93 to 2.21 Å."}, "primitive_cell_Å": ["0.0000 5.0511 0.0000", "-0.0077 0.0000 5.0781", "5.2654 0.0000 -0.0080"], "supercell_matrix": [[-2, 1, -1], [1, -2, -1], [-1, -2, 1]], "nearest_image_Å": 12.5}, "run_times": ["r²SCAN relaxation in VASP, with core levels and a triplet's single point, 3 runs (144 atoms): 909 to 1,055 s each on 16 vCPUs (AMD EPYC, Intel Xeon).", "r²SCAN relaxation of the perfect cell in VASP, with core levels (144 atoms): 748 s on 16 vCPUs (AMD EPYC).", "r²SCAN single point in VASP, and its Bader charges in critic2, 4 runs (144 atoms): 228 to 354 s each on 16 vCPUs (AMD EPYC).", "r²SCAN single points without a core hole and with each, in VASP, from a semilocal warm-up, 4 runs (144 atoms): 476 to 1,308 s each on 16 vCPUs (AMD EPYC).", "HSE06 single point without a core hole, in VASP, from a semilocal warm-up, 4 runs (144 atoms): 1,276 to 1,480 s each on 16 vCPUs (AMD EPYC, Intel Xeon).", "HSE06 single point with a core hole, in VASP, from a semilocal warm-up, 9 runs (144 atoms): 953 to 2,092 s each on 16 vCPUs (AMD EPYC, Intel Xeon).", "PBEsol single points without a core hole and with each, in VASP, from a semilocal warm-up, 4 runs (144 atoms): 225 to 659 s each on 16 vCPUs (AMD EPYC, Intel Xeon).", "PBEsol single point without a core hole, in VASP, from a semilocal warm-up (144 atoms): 122 s on 16 vCPUs (AMD EPYC)."]}